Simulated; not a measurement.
{"formula": "Y2CO", "space_group": "C2/c", "property": "orbital make-up of the electronic states", "method": {"name": "r²SCAN, with Löwdin's projections of the states", "program": "our DFT code", "known_error": "In our tests on 61 crystals, our DFT code and VASP agreed within 0.05 eV on a centre and 1 point on a share nine times in ten, but another choice of orbitals often changes a share by 10 to 60% of itself, and typically moves a centre by 0.1 eV, or by 0.3 for an early metal's d and 0.7 for a metal's p."}, "notes": ["Our DFT code projects the states on free atoms' orbitals, made orthogonal by Löwdin's method, and our own script averages over energy, so counts and shares are approximate.", "A shell's centre is the mean energy of the middle 80% of its filled states, over all its element's atoms, and its marks are the means around their 10% and 90% points. Its count includes its share of the bonds, so a formally empty shell has one too.", "What a shell has below the lowest energy that is counted, as in the 2s bands of N, O and F, is left out, so its count can be short.", "Energies are from the Fermi level, and states are counted down to −12 eV. A shell may have gaps between its marks, so its centre is a mean and needn't be a level. Weight in a distant band can pull a mark far out, and the centre too.", "Densities of states are of both spins, and are converged to about 5%, except beside narrow peaks and in dips. Those at the Fermi level are averaged over about 0.1 eV, so beside a steep edge they take in its tail.", "The rest of the states lies in shells that aren't named, such as most elements' outer s, or in no orbital, as between the atoms. Most metals' empty p shells aren't projected on, so their neighbours' counts and shares take in part of that weight.", "The d shell of Y is wide enough to take in part of the neighbours' states, so its weight in the filled states and at the Fermi level can be too high."], "caution": "The crystal's structure or ground state is in some doubt; see the notes after the results.", "structure": {"cell": {"a": 7.002, "b": 14.03, "c": 6.082, "beta": 124.99}, "sites": [["Y", "8f", 0.246, 0.0622, 0.2418], ["Y", "8f", 0.2498, 0.1873, 0.7578], ["C", "4e", 0, 0.6864, 0.25], ["C", "4e", 0, 0.9384, 0.25], ["O", "4e", 0, 0.1882, 0.25], ["O", "4e", 0, 0.437, 0.25]], "relaxed_in": "r²SCAN", "starting_structure": "a calculated one from the Alexandria database"}, "values": {"filled_shells": {"Y 4d": {"electrons_per_atom": 1.7, "centre_eV": -2.71, "lower_mark_eV": -7.6, "upper_mark_eV": -0.6}, "C 2p": {"electrons_per_atom": 3.4, "centre_eV": -1.2, "lower_mark_eV": -2.0, "upper_mark_eV": -0.5}, "O 2p": {"electrons_per_atom": 4.9, "centre_eV": -4.6, "lower_mark_eV": -5.2, "upper_mark_eV": -3.9}}, "states_at_the_fermi_level_per_eV_per_atom": 0.044, "mean_states_per_eV_per_atom_in_ranges_from_the_fermi_level": {"−1.5 to 0 eV": 0.66, "−0.3 to 0 eV": 0.19, "0 to 0.3 eV": 0.031, "0 to 1.5 eV": 0.11}, "shares_at_the_fermi_level_percent": {"C 2p": 55, "Y 4d": 38, "O 2p": 3, "the rest": 3}, "states_at_the_fermi_level_per_eV_per_atom_of_its_element": {"Y 4d": 0.033, "C 2p": 0.097, "O 2p": 0.006}}, "ground_state": {"method": "r²SCAN", "program": "our DFT code", "energy_above_hull_meV_per_atom": 0, "magnetic_order": "none"}, "notes_on_the_results": {"notes": ["Within 1.5 eV of the Fermi level the density of states, per eV and atom and averaged over about 0.1 eV, is highest (1.10) at −1.05 eV. It stays above half of that from −1.43 to −0.43 eV. Within 1.5 eV of the Fermi level it is lowest (0.028) at +0.10 eV.", "The remaining notes are on the crystal's structure and ground state.", "The ground state's bands, in r²SCAN, touch or overlap only slightly, and that functional can close a real gap."]}, "run_times": {"this_property": ["Our DFT code, r²SCAN single point with density of states (16 atoms, 7×7×7 k-mesh, 13×13×13 k-mesh for the density of states): 66 s on 16 vCPUs (AMD EPYC)."]}}